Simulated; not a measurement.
{"formula": "V2O2(CN2)", "space_group": "P-3m1", "property": "effective masses", "method": {"name": "r²SCAN without spin–orbit coupling or phonons, as the bare bands' conductivity masses, averaged over each edge's carriers at 300 K", "program": "The DFT code and BoltzTraP2 26.3.1"}, "notes": ["A carrier's mass is the harmonic mean over directions.", "The distance to the next band is the least at one k-point, among the states within 0.1 eV of the edge.", "A density-of-states mass is that of one band with both spins which would hold as many carriers.", "The moments are held in their order, which a real crystal may have lost at 300 K. Another order, even of nearly the same energy, can halve or double a heavy mass.", "Coordinates of k are in the reciprocal axes of the conventional cell.", "The remaining notes are on the crystal's structure and ground state.", "r²SCAN can choose the wrong magnetic order, or give one to a crystal that really has none."], "caution": "Some of these results are doubtful; see the notes after them.", "values": {"electron_mass_mₑ": 3.2, "electron_masses_by_direction_mₑ": {"in the ab plane": 2.7, "along c": 4.9}, "electron_density_of_states_mass_mₑ": 1.8, "effective_density_of_conduction_states_at_300_K_per_cm3": 6.1e+19, "conduction_bottom_at": "A", "distance_to_the_next_conduction_band_of_its_spin_eV": 0.57, "distance_to_the_conduction_bottom_of_the_other_spin_eV": 0.86, "hole_mass_mₑ": 2.2, "hole_masses_by_direction_mₑ": {"in the ab plane": 4.2, "along c": 1.2}, "hole_density_of_states_mass_mₑ": 5.2, "effective_density_of_valence_states_at_300_K_per_cm3": 2.9e+20, "valence_top_at": "near k = (0.31, 0.27, 0.5)", "distance_to_the_next_valence_band_of_its_spin_eV": 0.0, "distance_to_the_valence_top_of_the_other_spin_eV": 2.0}, "structure": {"cell": {"a": 3.264, "c": 7.698}, "sites": [["V", "2d", "1/3", "2/3", 0.3273], ["C", "1a", 0, 0, 0], ["O", "2d", "1/3", "2/3", 0.597], ["N", "2c", 0, 0, 0.159]], "relaxed_in": "r²SCAN", "starting_structure": "a calculated one from the Alexandria database"}, "ground_state": {"method": "r²SCAN", "program": "dft", "energy_above_hull_meV_per_atom": 124, "magnetic_order": "ferromagnetic"}, "notes_on_the_results": {"notes": ["The gap of these bands, 0.85 eV, is well under HSE06's, 2.83, but HSE06 can overstate the gaps of such compounds, so either may be the nearer.", "The remaining notes are on the crystal's structure and ground state.", "Without a U, the gap in r²SCAN of a compound with moments on an open d shell can be several times too narrow."], "on_the_method": {"known_error": "We have no test on magnets or on bands as narrow as its electrons', whose masses depend strongly on the functional, and whose real carriers often hop as small polarons."}}, "run_times": {"this_property": ["r²SCAN single point with band energies, 2 runs (7 atoms, 576 k-points, spin-polarised): 10 s (bands at 1 k-point) and 14 s (bands at 96 k-points) on 4 vCPUs (AMD EPYC).", "r²SCAN single point with band energies, 4 runs (7 atoms, 576 k-points, spin-polarised): from 7 s (bands at 258 k-points) to 10 s (bands at 320 k-points) on 16 vCPUs (AMD EPYC), summing to 34 s.", "BoltzTraP2, band interpolation and Boltzmann transport (7 atoms, 4 bands, 607 irreducible k-points): 15 s on 4 vCPUs (AMD EPYC).", "Together these used 12 vCPU-minutes."]}}